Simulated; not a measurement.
{"material": "amorphous SiO₂/largely crystalline HfO₂ with an oxide layer of 50% Rb and 50% Zr", "family": "dipole layers between amorphous silica and largely crystalline hafnia", "design": {"dopant": "Rb", "codopant": "Zr", "share": 50}, "added_cations_1e14_per_cm2": {"Rb": 3.63, "Zr": 3.63}, "method": "Learned potentials made this structure. NEP89 quenched the two films, and PET-MAD relaxed them, and then, with every mass set to 25 u, melted the middle of the stack at 5000 K, held it at 3200 K for 4.5 ps, cooled it to 1400 K in 9 ps and then to 100 K, and relaxed it. r²SCAN at 500 eV (PAW, Γ point, dipole correction) then relaxed it for up to 12 steps, towards 0.12 eV/Å. Atoms tagged 0 stayed where the potentials put them, and those tagged 2 moved as one body. The undoped stacks' and crystalline oxides' values were calculated beforehand in the DFT code, with the same PAW files. A threshold shift is the vacuum step of a blank, which is the same stack with a layer of HfO₂, less this stack's.", "check_against_measurements": "This method missed its check: for six elements, differences between mean shifts were 0.32 V off, where 0.25 was allowed and predicting no change gives 0.44. That supports a large change's direction, and not its size. The other quantities are unchecked. No measured shift was compared for Rb. No measured shift was compared for Zr.", "limits": "There is no silicon channel, gate metal or fixed charge, and the layer was put at the interface by hand. The potentials have no explicit long-range electrostatics. PET-MAD's energies favour large dipoles more than r²SCAN's do, so it probably exaggerates differences between layers. The slab's free faces can set its gap. The melt's height is fixed by an assumed volume for each oxide, which the added thickness mostly repeats.", "note": "This is one small glass. Its step scatters from glass to glass by 0.6 to 1.2 V, depending on the layer, so only the mean of many is a prediction. A state's shares are as the DFT code divides it among the atoms, and another division would give other shares.", "zero_of_the_shifts": "The blank only adds HfO₂ to HfO₂, which should shift nothing, yet its vacuum step lies 0.26 ± 0.05 V from that of the stack with no layer, for an unknown cause. So the zero of these shifts is unsure by about that much, and those from the blank were mostly more negative than the measured ones.", "threshold_shift_of_all_cells_V": {"mean": -1.13, "standard_error": 0.084, "cells": 127, "mean_from_the_stack_with_no_layer": -0.869}, "r2SCAN": {"vacuum_step_hafnia_less_silica_eV": -1.284, "slab_gap_eV": 4.238, "highest_filled_state_shares": {"Si": 0.0, "O": 0.95, "Hf": 0.05, "Rb": 0.0, "Zr": 0.0}, "lowest_empty_state_shares": {"Si": 0.01, "O": 0.38, "Hf": 0.04, "Rb": 0.01, "Zr": 0.55}, "threshold_shift_V": -0.648, "largest_force_left_eV_per_angstrom": 0.27, "dopants": {"Rb": {"effective_coordination_number": 6.57, "oxygen_bond_angstrom": 2.984, "share_of_its_oxygens_on_Si": 0.68, "share_of_its_oxygens_on_Hf": 0.24}, "Zr": {"effective_coordination_number": 5.04, "oxygen_bond_angstrom": 2.052, "share_of_its_oxygens_on_Si": 0.41, "share_of_its_oxygens_on_Hf": 0.53}}, "Si_O_Si_bridges": 45, "oxygens_on_one_Si": 7, "O_O_bonds": 0}, "structure_from_the_learned_potentials": {"cell_angstrom": [10.5, 10.5, 29.0], "elements": "Si O O O O Si Si O O O Si O Si O O Si Si O Si Si O O O O O O O Si O O Si O O O O O O O Si O Si Si O O Si O Si O O O O Si O O O O Si O O O Si O O Si O O Si O O Si Si Si O Hf Hf O O O O O O O O Hf O Hf O O O O O Hf O Hf O Hf O O O O O Hf Hf O O Hf Hf O O O O O Hf Hf O O O O Hf Hf O O O O Hf Hf O O O O Hf Hf O O Hf Hf O Hf Hf O O O Hf O O O Rb Rb Rb O Zr O Rb O O O O O Zr Zr Zr O", "tags": "000001011011011100101010101100101100001101100101011011011110000110100100221222121111112221212121122121112212111222111122122112111222222112212211111111111111111111", "positions_angstrom": [[2.89, 8.423, 5.741], [7.888, 6.806, 6.089], [8.286, 2.009, 7.067], [9.665, 8.575, 5.593], [4.387, 8.602, 5.165], [8.522, 1.757, 14.926], [6.776, 9.222, 8.622], [2.232, 1.437, 9.809], [1.951, 3.768, 11.195], [8.072, 8.752, 7.758], [0.845, 8.319, 10.898], [10.44, 4.613, 9.989], [1.938, 3.24, 6.808], [7.343, 0.105, 9.323], [8.439, 6.445, 13.579], [9.624, 5.984, 9.685], [1.843, 8.073, 8.282], [3.144, 2.26, 6.328], [9.402, 6.701, 12.328], [1.388, 6.0, 6.282], [6.02, 1.996, 10.507], [4.971, 0.527, 5.575], [4.044, 7.562, 14.013], [1.742, 9.541, 5.383], [8.599, 6.129, 10.962], [8.966, 5.626, 8.277], [0.026, 7.291, 9.804], [9.619, 1.998, 12.255], [0.643, 9.047, 7.741], [0.4, 2.81, 6.503], [0.692, 0.832, 9.905], [2.182, 4.626, 6.045], [4.266, 9.076, 11.8], [9.821, 3.59, 12.336], [7.006, 9.18, 5.33], [5.868, 2.868, 6.02], [1.496, 6.551, 7.814], [10.315, 5.756, 5.985], [3.225, 8.579, 12.966], [6.16, 8.381, 9.872], [8.16, 8.385, 6.164], [7.093, 0.789, 10.756], [8.256, 1.581, 11.512], [10.125, 0.452, 6.113], [8.85, 5.644, 6.654], [0.29, 1.578, 11.287], [0.329, 9.528, 6.203], [2.212, 8.217, 9.822], [4.987, 1.571, 8.079], [0.459, 9.836, 10.356], [0.352, 5.8, 12.346], [9.874, 1.693, 7.085], [1.874, 8.126, 12.236], [6.536, 10.178, 11.778], [2.157, 7.042, 5.305], [6.318, 7.58, 12.412], [5.809, 8.731, 11.442], [4.14, 3.439, 9.783], [9.966, 8.187, 12.038], [5.635, 9.435, 7.495], [4.702, 1.822, 6.486], [6.578, 3.609, 8.381], [3.113, 8.473, 7.358], [0.461, 4.422, 11.501], [8.259, 0.312, 15.521], [1.97, 3.516, 8.393], [2.541, 3.05, 9.82], [10.328, 1.296, 8.569], [8.047, 4.34, 6.189], [5.439, 2.683, 9.158], [7.188, 3.207, 6.911], [5.518, 9.542, 5.882], [3.491, 2.076, 22.007], [10.49, 0.606, 23.4], [1.658, 7.488, 18.313], [6.987, 2.076, 22.012], [5.236, 4.563, 23.777], [5.242, 7.004, 23.828], [5.249, 8.704, 20.114], [5.243, 9.813, 23.773], [3.382, 1.07, 18.138], [8.746, 5.996, 20.034], [8.719, 0.757, 19.82], [3.486, 10.118, 19.672], [3.333, 3.565, 18.21], [0.003, 4.892, 19.7], [10.488, 4.604, 21.82], [10.485, 7.327, 22.015], [10.496, 9.855, 21.816], [10.375, 8.775, 18.181], [1.743, 9.81, 23.771], [5.246, 7.421, 18.441], [3.488, 4.604, 21.821], [3.471, 4.922, 19.696], [10.489, 2.078, 22.014], [6.997, 4.863, 19.693], [6.148, 5.252, 14.906], [3.489, 7.325, 22.017], [8.737, 4.563, 23.775], [7.696, 8.311, 15.401], [6.993, 7.323, 22.009], [1.714, 2.218, 18.644], [8.766, 7.432, 18.611], [3.629, 8.891, 18.06], [1.743, 1.752, 23.823], [3.492, 0.606, 23.398], [5.087, 2.239, 18.345], [8.735, 7.008, 23.835], [7.058, 6.308, 18.148], [1.767, 8.726, 20.035], [8.716, 3.443, 20.081], [3.495, 9.85, 21.816], [6.989, 5.857, 23.404], [8.737, 3.193, 22.302], [5.263, 3.447, 20.049], [1.965, 7.8, 16.34], [3.51, 6.336, 18.16], [0.068, 3.515, 18.233], [6.988, 0.608, 23.402], [8.738, 8.443, 22.3], [5.22, 0.754, 19.864], [1.736, 4.56, 23.776], [8.743, 9.816, 23.768], [5.268, 5.966, 19.926], [8.852, 2.251, 18.362], [1.738, 8.441, 22.299], [8.768, 2.736, 16.23], [2.858, 9.73, 14.072], [1.717, 5.991, 19.862], [5.237, 1.756, 23.83], [5.238, 3.195, 22.302], [5.242, 8.441, 22.301], [1.733, 7.002, 23.829], [6.99, 9.853, 21.819], [10.484, 5.856, 23.405], [6.961, 10.207, 19.739], [1.724, 3.477, 20.222], [1.74, 3.194, 22.3], [3.486, 5.855, 23.407], [7.243, 2.539, 14.286], [8.737, 1.756, 23.829], [6.99, 4.601, 21.82], [10.483, 10.122, 19.668], [7.064, 8.842, 18.213], [6.924, 0.977, 17.959], [5.17, 2.793, 16.349], [10.409, 9.07, 14.735], [4.601, 1.34, 13.471], [3.105, 5.177, 15.618], [5.338, 7.734, 16.327], [6.785, 3.716, 15.951], [8.727, 8.722, 20.188], [6.767, 4.448, 12.01], [0.06, 1.041, 18.113], [10.414, 6.291, 18.118], [1.727, 0.748, 20.034], [9.676, 1.495, 13.791], [5.044, 10.339, 15.729], [6.779, 9.806, 16.392], [3.638, 8.795, 15.787], [6.551, 7.129, 14.375], [7.059, 3.592, 18.068]]}, "structure_after_r2SCAN": {"cell_angstrom": [10.5, 10.5, 29.0], "elements": "Si O O O O Si Si O O O Si O Si O O Si Si O Si Si O O O O O O O Si O O Si O O O O O O O Si O Si Si O O Si O Si O O O O Si O O O O Si O O O Si O O Si O O Si O O Si Si Si O Hf Hf O O O O O O O O Hf O Hf O O O O O Hf O Hf O Hf O O O O O Hf Hf O O Hf Hf O O O O O Hf Hf O O O O Hf Hf O O O O Hf Hf O O O O Hf Hf O O Hf Hf O Hf Hf O O O Hf O O O Rb Rb Rb O Zr O Rb O O O O O Zr Zr Zr O", "tags": "000001011011011100101010101100101100001101100101011011011110000110100100221222121111112221212121122121112212111222111122122112111222222112212211111111111111111111", "positions_angstrom": [[2.89, 8.423, 5.741], [7.888, 6.806, 6.089], [8.286, 2.009, 7.067], [9.665, 8.575, 5.593], [4.387, 8.602, 5.165], [8.362, 1.584, 14.597], [6.776, 9.222, 8.622], [2.294, 1.412, 9.736], [2.028, 3.763, 11.163], [8.072, 8.752, 7.758], [0.785, 8.365, 10.832], [10.528, 4.646, 9.934], [1.938, 3.24, 6.808], [7.3, 0.14, 9.272], [8.698, 6.425, 13.634], [9.652, 5.984, 9.663], [1.843, 8.073, 8.282], [3.144, 2.26, 6.328], [9.53, 6.677, 12.296], [1.388, 6.0, 6.282], [6.029, 2.025, 10.506], [4.971, 0.527, 5.575], [3.777, 7.464, 13.839], [1.742, 9.541, 5.383], [8.675, 6.066, 10.989], [8.966, 5.626, 8.277], [-0.018, 7.332, 9.741], [9.683, 2.031, 12.132], [0.643, 9.047, 7.741], [0.4, 2.81, 6.503], [0.736, 0.844, 9.86], [2.182, 4.626, 6.045], [4.334, 8.98, 11.704], [9.914, 3.617, 12.283], [7.006, 9.18, 5.33], [5.868, 2.868, 6.02], [1.496, 6.551, 7.814], [10.315, 5.756, 5.985], [3.186, 8.58, 12.811], [6.287, 8.374, 9.94], [8.16, 8.385, 6.164], [7.122, 0.832, 10.706], [8.368, 1.631, 11.304], [10.125, 0.452, 6.113], [8.85, 5.644, 6.654], [0.423, 1.616, 11.251], [0.329, 9.528, 6.203], [2.185, 8.239, 9.812], [4.987, 1.571, 8.079], [0.395, 9.871, 10.302], [0.489, 5.824, 12.27], [9.874, 1.693, 7.085], [1.789, 8.247, 12.15], [6.578, 10.257, 11.772], [2.157, 7.042, 5.305], [6.474, 7.776, 12.65], [5.923, 8.765, 11.514], [4.165, 3.454, 9.753], [9.927, 8.194, 11.972], [5.635, 9.435, 7.495], [4.702, 1.822, 6.486], [6.578, 3.609, 8.381], [3.113, 8.473, 7.358], [0.551, 4.435, 11.438], [7.94, 0.074, 14.894], [1.97, 3.516, 8.393], [2.586, 3.031, 9.786], [10.328, 1.296, 8.569], [8.047, 4.34, 6.189], [5.454, 2.682, 9.145], [7.188, 3.207, 6.911], [5.518, 9.542, 5.882], [3.36, 2.041, 21.678], [10.359, 0.571, 23.071], [1.502, 7.426, 17.984], [6.855, 2.041, 21.682], [5.104, 4.528, 23.447], [5.11, 6.97, 23.498], [5.071, 8.673, 19.855], [5.111, 9.778, 23.444], [3.229, 1.021, 17.808], [8.598, 5.974, 19.577], [8.608, 0.731, 19.562], [3.373, 10.07, 19.346], [3.207, 3.515, 17.881], [-0.16, 4.872, 19.353], [10.356, 4.569, 21.49], [10.354, 7.292, 21.685], [10.364, 9.82, 21.486], [10.287, 8.738, 17.828], [1.612, 9.775, 23.442], [5.133, 7.378, 18.19], [3.356, 4.57, 21.492], [3.339, 4.888, 19.37], [10.357, 2.043, 21.684], [6.875, 4.831, 19.36], [6.255, 5.24, 14.706], [3.357, 7.29, 21.688], [8.605, 4.528, 23.446], [8.039, 8.013, 15.905], [6.861, 7.288, 21.679], [1.57, 2.16, 18.34], [8.619, 7.425, 18.065], [3.628, 8.866, 17.738], [1.611, 1.717, 23.494], [3.36, 0.571, 23.069], [4.898, 2.215, 18.01], [8.603, 6.973, 23.505], [6.855, 6.201, 17.782], [1.659, 8.684, 19.683], [8.59, 3.422, 19.783], [3.363, 9.815, 21.487], [6.858, 5.822, 23.074], [8.606, 3.158, 21.973], [5.111, 3.414, 19.707], [1.904, 7.806, 16.066], [3.406, 6.296, 17.831], [-0.088, 3.46, 17.912], [6.856, 0.573, 23.073], [8.607, 8.408, 21.97], [5.117, 0.727, 19.478], [1.605, 4.525, 23.446], [8.611, 9.781, 23.438], [5.138, 5.938, 19.655], [8.737, 2.173, 18.103], [1.606, 8.406, 21.97], [8.609, 2.441, 15.97], [2.901, 9.79, 13.879], [1.576, 5.947, 19.52], [5.105, 1.722, 23.5], [5.106, 3.16, 21.972], [5.11, 8.406, 21.971], [1.601, 6.967, 23.5], [6.858, 9.818, 21.489], [10.352, 5.821, 23.076], [6.861, 10.171, 19.471], [1.599, 3.444, 19.889], [1.608, 3.159, 21.97], [3.354, 5.82, 23.078], [7.182, 2.51, 13.952], [8.605, 1.721, 23.5], [6.858, 4.566, 21.491], [10.36, 10.045, 19.347], [6.832, 8.776, 18.044], [6.909, 0.856, 17.6], [5.061, 2.774, 16.012], [10.461, 9.165, 14.618], [4.502, 1.391, 13.34], [2.979, 5.131, 15.228], [5.439, 7.809, 15.992], [6.738, 3.6, 15.687], [8.629, 8.676, 19.804], [6.615, 4.581, 11.856], [-0.074, 0.966, 17.808], [10.302, 6.236, 17.723], [1.601, 0.704, 19.724], [9.675, 1.448, 13.635], [4.978, 10.351, 15.587], [6.68, 9.762, 16.229], [3.613, 8.75, 15.528], [6.95, 7.058, 14.507], [6.952, 3.478, 17.775]]}, "run_times": ["melt and quench of 2 cells with the learned potential PET-MAD, 64 runs (162 atoms): 2,123 to 4,220 s each on 4 vCPUs (AMD EPYC, Intel Xeon).", "r²SCAN relaxation, 127 runs (162 atoms): 100 to 1,238 s each on 16 vCPUs (AMD EPYC, Intel Xeon).", "HSE06 single point, 4 runs (162 atoms): 411 to 592 s each on 16 vCPUs (AMD EPYC)."]}